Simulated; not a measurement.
{"formula": "Ca2ZnRhO6", "space_group": "P2_1/c", "property": "relaxed structure and formation energy", "method": {"name": "r²SCAN", "program": "dft", "known_error": "On oxides and halides in our tests, it missed measured formation enthalpies by 0.07 eV per atom and volumes by 1% on average. Its competing phases and elements may have used any of our builds. Put on one zero, their energies agreed within 0.13 meV per atom in nine of ten, but about one magnetic run in fifty ended in another state."}, "notes": ["A learned potential took the relaxation's first steps, and DFT finished it. No distortion of lower symmetry was looked for, except any that an order of spins or orbitals brings, so the crystal may be unstable against one.", "The hull is built from a list of measured and predicted phases of these elements, in the same method. Most of those were relaxed by a learned potential and then loosely by DFT, which in a few left the potential's cell as it was.", "In our tests the cohesive energies of 22 transition metals missed by 0.4 eV per atom on average, and a compound carries its elements' errors in proportion.", "A label such as O1 counts that element's sites, in the structure's order.", "The formation energy is relative to fcc Ca, hcp Zn, fcc Rh and O₂ molecules.", "Our list of phases has no other structure of this formula, so none was compared.", "Its gap is called direct or indirect in the zone of the magnetic cell, which is twice as large as the crystal's primitive cell and folds its bands.", "The calculation leaves out spin–orbit coupling, which is strong on Rh, and can change or remove the moments, and with them the order and any gap.", "r²SCAN can choose the wrong magnetic order, or give one to a crystal that really has none."], "caution": "Some of these results are doubtful; see the notes after them.", "structure": {"cell": {"a": 5.368, "b": 5.578, "c": 9.321, "beta": 125.13}, "sites": [["Ca", "4e", 0.2342, 0.0614, 0.7487], ["Zn", "2a", 0, 0, 0], ["Rh", "2d", 0.5, 0, 0.5], ["O", "4e", 0.1618, 0.1919, 0.4534], ["O", "4e", 0.2613, 0.7124, 0.4489], ["O", "4e", 0.3515, 0.0286, 0.2568]], "relaxed_in": "r²SCAN", "before_relaxation": {"source": "a calculated one from the Alexandria database", "space_group": "P2_1/c", "cell": {"a": 5.44, "b": 5.679, "c": 9.439, "beta": 125.12}, "sites": [["Ca", "4e", 0.2329, 0.0639, 0.7483], ["Zn", "2a", 0, 0, 0], ["Rh", "2d", 0.5, 0, 0.5], ["O", "4e", 0.1565, 0.1905, 0.4507], ["O", "4e", 0.2598, 0.7108, 0.4452], ["O", "4e", 0.3571, 0.0335, 0.2561]]}}, "values": {"formation_energy_eV_per_atom": -1.909, "energy_above_hull_meV_per_atom": 44, "cohesive_energy_eV_per_atom": 4.72, "band_gap_eV": 0.48, "gap_is_direct": true, "least_direct_gap_eV": 0.48, "density_g_per_cm3": 5.01, "volume_Å3_per_atom": 11.41, "magnetic_order": "antiferromagnetic", "kind_of_order_is_decided_in_this_method": true, "net_moment_μB_per_formula_unit": 0.0, "dimensions_of_bonding": 3, "is_polar": false, "nearest_neighbours_Å": {"Rh–O": 1.93, "Zn–O": 2.03, "Ca–O": 2.31}, "neighbours": {"Ca": "8 O at 2.31 to 2.68 Å [1 more O at 3.16 Å]", "Zn": "6 O (2 at 2.03, 2 at 2.08 and 2 at 2.09 Å) [ZnO₆ octahedron]", "Rh": "6 O at 1.93 Å [RhO₆ octahedron]", "O1": "1 Rh at 1.93 Å, 1 Zn at 2.08 Å (Rh–O–Zn 150°) and 3 Ca (1 at 2.34, 1 at 2.56 and 1 at 2.65 Å)", "O2": "1 Rh at 1.93 Å, 1 Zn at 2.09 Å (Rh–O–Zn 148°) and 3 Ca (1 at 2.35, 1 at 2.53 and 1 at 2.68 Å)", "O3": "1 Rh at 1.93 Å, 1 Zn at 2.03 Å (Rh–O–Zn 149°) and 2 Ca at 2.31 and 2.36 Å"}, "shortest_distances_of_other_pairs_Å": {"Ca–Zn": 3.1, "Ca–Rh": 3.11, "Ca–Ca": 3.77, "Zn–Rh": 3.81}, "lowest_mixture_of_other_formulas": [{"formula": "Ca5Rh3O12", "space_group": "P-62m", "share_of_atoms": 0.667, "formation_energy_eV_per_atom": -2.113, "structure_is_from": "our own calculations"}, {"formula": "ZnO", "space_group": "P6_3mc", "share_of_atoms": 0.2, "formation_energy_eV_per_atom": -1.636, "structure_is_from": "the Materials Project"}, {"formula": "CaO2", "space_group": "C2/c", "share_of_atoms": 0.1, "formation_energy_eV_per_atom": -2.161, "structure_is_from": "OQMD"}, {"formula": "O2", "space_group": "C2/m", "share_of_atoms": 0.033, "formation_energy_eV_per_atom": -0.028, "structure_is_from": "the Materials Project"}], "energy_above_that_mixture_meV_per_atom": 44}, "notes_on_the_results": {"notes": ["Through its 8 O, Ca shares faces with 1 Zn and 1 Rh, edges with 4 Ca, 2 Zn and 2 Rh, and corners with 6 Ca, 1 Zn and 1 Rh. Through its 6 O, Zn shares faces with 2 Ca, edges with 4 Ca, and corners with 2 Ca and 6 Rh. Through its 6 O, Rh shares faces with 2 Ca, edges with 4 Ca, and corners with 2 Ca and 6 Zn.", "Without a U, the gap in r²SCAN of a compound with moments on an open d shell can be several times too narrow."]}, "run_times": {"relaxation_and_ground_state": ["The learned potential PET-MAD, first guess at the structure, which DFT may not use (20 atoms): 18 s on 4 vCPUs (AMD EPYC).", "r²SCAN single point, 2 runs (20 atoms): 13 s (90 k-points, light settings) and 23 s (36 k-points, spin-polarised) on 4 vCPUs (AMD EPYC).", "r²SCAN single point, 14 runs (spin-polarised): from 8 s (20 atoms, 90 k-points, light settings) to 57 s (40 atoms, 96 k-points) on 16 vCPUs (AMD EPYC), summing to 5.0 min.", "r²SCAN relaxation, 2 runs (spin-polarised, 5 steps): 19 s (20 atoms, 90 k-points) and 91 s (40 atoms, 96 k-points) on 16 vCPUs (AMD EPYC).", "r²SCAN single point with band energies, 2 runs (40 atoms, 96 k-points, spin-polarised): 61 s (bands at 33 k-points) and 2.2 min (bands at 174 k-points) on 16 vCPUs (AMD EPYC).", "Together these used 2.8 vCPU-hours."]}}